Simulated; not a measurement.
{"series": "SiN(CH3)2* + H* → HN(CH3)2* + Si*, on the clean faces of conductors", "what_changes": "the face", "about": "These values are gathered from the members' own records, and the series may have further members that aren't given here. A pair of members is compared in the methods that have both. The methods disagree on it if two put it in opposite orders, each by more than any stated margin, and it's otherwise too close to tell if one is within that margin. Signs are counted likewise. A percentage is null where the mean size is within the margin. Agreement between methods doesn't show that they're right.", "quantities": [{"quantity": "the reaction's energy, in eV", "methods_and_checks": ["Plane-wave PAW DFT. rev-vdW-DF2 made the structures and vibrations, from starts that learned potentials proposed, and r²SCAN+rVV10, optB88-vdW and RPBE are single points on those structures. optB88-vdW is close kin to rev-vdW-DF2, so their agreement shows little, and RPBE has no dispersion, so it binds large fragments too weakly. A star marks what is adsorbed. Each fragment is alone in its cell on a clean face, where a film that grows is crowded and rough. Energies are electronic, with no zero-point energy unless they say so. Against 9 binding energies of H, O and small molecules on Ru, Rh and Ir, derived from measurements, the mean absolute error was 0.33 eV (29% of the mean size) in rev-vdW-DF2, 0.49 (43%) in r²SCAN+rVV10, 0.33 (29%) in optB88-vdW and 0.29 (25%) in RPBE. In rev-vdW-DF2, all of them were too strong. RPBE's error is mostly that of NH₃ and two alkanes, which it binds too weakly or not at all. In rev-vdW-DF2, 7 differences between them of over 0.2 eV (0.61 on average) were 25% off, and 100% had the right sign. So rev-vdW-DF2 missed our pass mark (0.2 eV and 25%, with differences under 50% off and 85% right in sign). Trends between faces are barely tested. No measured case had a halogen, a precursor or a large ligand, or was on Mo or a compound."], "members": [{"member": "C49-TiSi₂(021)", "rev-vdW-DF2": 0.41, "r²SCAN+rVV10": 0.44, "optB88-vdW": 0.35, "RPBE": 0.41}, {"member": "C54-TiSi₂(111)", "note": "Si* moves an atom of the slab by 0.77 Å, so it doesn't simply lie on the face as that was cut.", "rev-vdW-DF2": 0.07, "r²SCAN+rVV10": 0.01, "optB88-vdW": 0.02, "RPBE": -0.12}, {"member": "C54-TiSi₂(131)", "rev-vdW-DF2": -0.16, "r²SCAN+rVV10": -0.22, "optB88-vdW": -0.17, "RPBE": -0.39}, {"member": "CoSi(100)", "rev-vdW-DF2": -0.33, "r²SCAN+rVV10": -0.38, "optB88-vdW": -0.34, "RPBE": -0.5}, {"member": "CoSi₂(110)", "rev-vdW-DF2": 0.31, "r²SCAN+rVV10": 0.5, "optB88-vdW": 0.17, "RPBE": 0.38}, {"member": "CoSi₂(111)", "rev-vdW-DF2": 0.09, "r²SCAN+rVV10": 0.31, "optB88-vdW": 0.05, "RPBE": 0.29}, {"member": "CsCl-type RuSi(110)", "rev-vdW-DF2": 0.51, "r²SCAN+rVV10": 0.61, "optB88-vdW": 0.49, "RPBE": 0.84}, {"member": "HfSi(210)", "rev-vdW-DF2": -0.08, "r²SCAN+rVV10": -0.19, "optB88-vdW": -0.04, "RPBE": -0.36}, {"member": "IrSi(011)", "rev-vdW-DF2": -0.1, "r²SCAN+rVV10": -0.1, "optB88-vdW": -0.08, "RPBE": -0.36}, {"member": "MnP-type RhSi(011)", "rev-vdW-DF2": -0.29, "r²SCAN+rVV10": -0.34, "optB88-vdW": -0.21, "RPBE": -0.52}, {"member": "Mo₃Si(110)", "rev-vdW-DF2": -0.31, "r²SCAN+rVV10": -0.34, "optB88-vdW": -0.36, "RPBE": -0.43}, {"member": "Mo₅Si₃(110)", "rev-vdW-DF2": 0.83, "r²SCAN+rVV10": 0.88, "optB88-vdW": 0.9, "RPBE": 1.0}, {"member": "NbSi₂(10-12)", "rev-vdW-DF2": 0.47, "r²SCAN+rVV10": 0.51, "optB88-vdW": 0.38, "RPBE": 0.49}, {"member": "NiSi(010)", "rev-vdW-DF2": 0.29, "r²SCAN+rVV10": 0.34, "optB88-vdW": 0.35, "RPBE": 0.1}, {"member": "NiSi(111)", "rev-vdW-DF2": -0.02, "r²SCAN+rVV10": 0.05, "optB88-vdW": -0.05, "RPBE": -0.13}, {"member": "NiSi₂(111)", "rev-vdW-DF2": 0.03, "r²SCAN+rVV10": 0.13, "optB88-vdW": 0.04, "RPBE": -0.16}, {"member": "PtSi(011)", "rev-vdW-DF2": 0.32, "r²SCAN+rVV10": 0.28, "optB88-vdW": 0.39, "RPBE": 0.16}, {"member": "ScSi(010)", "rev-vdW-DF2": -0.07, "r²SCAN+rVV10": -0.16, "optB88-vdW": -0.03, "RPBE": -0.31}, {"member": "TaSi₂(10-12)", "rev-vdW-DF2": 0.24, "r²SCAN+rVV10": 0.34, "optB88-vdW": 0.16, "RPBE": 0.13}, {"member": "TiSi(210)", "rev-vdW-DF2": 0.02, "r²SCAN+rVV10": -0.06, "optB88-vdW": 0.05, "RPBE": -0.28}, {"member": "Ti₅Si₃(0001)", "note": "SiN(CH3)2* has no spin in r²SCAN+rVV10, which would make the slab a stronger magnet. Its energy includes rev-vdW-DF2's change with spin less the clean slab's, of -0.01 eV. SiN(CH3)2* had the program's warning on its electronic state: unconfirmed state. H* has no spin in r²SCAN+rVV10, which would make the slab a stronger magnet. Its energy includes rev-vdW-DF2's change with spin less the clean slab's, of -0.03 eV. H* had the program's warning on its electronic state: changed order, unconfirmed state. HN(CH3)2* has no spin in r²SCAN+rVV10, which would make the slab a stronger magnet. Its energy includes rev-vdW-DF2's change with spin less the clean slab's, of -0.02 eV. HN(CH3)2* had the program's warning on its electronic state: unconfirmed state. Si* has no spin in r²SCAN+rVV10, which would make the slab a stronger magnet. Its energy includes rev-vdW-DF2's change with spin less the clean slab's, of -0.01 eV. Si* had the program's warning on its electronic state: unconfirmed state.", "rev-vdW-DF2": 1.32, "r²SCAN+rVV10": 1.33, "optB88-vdW": 1.3, "RPBE": 1.07}, {"member": "ZrSi₂(021)", "rev-vdW-DF2": 0.54, "r²SCAN+rVV10": 0.56, "optB88-vdW": 0.52, "RPBE": 0.79}, {"member": "hexagonal MoSi₂(10-11)", "rev-vdW-DF2": 0.28, "r²SCAN+rVV10": 0.31, "optB88-vdW": 0.3, "RPBE": 0.34}, {"member": "tetragonal MoSi₂(110)", "rev-vdW-DF2": -0.29, "r²SCAN+rVV10": -0.37, "optB88-vdW": -0.29, "RPBE": -0.48}, {"member": "tetragonal MoSi₂(112)", "rev-vdW-DF2": -0.07, "r²SCAN+rVV10": -0.14, "optB88-vdW": 0.01, "RPBE": -0.2}, {"member": "tetragonal WSi₂(112)", "rev-vdW-DF2": 0.04, "r²SCAN+rVV10": 0.01, "optB88-vdW": 0.12, "RPBE": -0.09}, {"member": "δ-Ni₂Si(100)", "note": "Si* moves an atom of the slab by 0.76 Å, so it doesn't simply lie on the face as that was cut.", "rev-vdW-DF2": -0.23, "r²SCAN+rVV10": -0.13, "optB88-vdW": -0.27, "RPBE": -0.31}]}, {"quantity": "the barrier, as the rise from the reactants to the highest of them, the top and the products, in eV"}]}